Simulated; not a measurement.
{"material": "CaGe₂ on ZnO(10-10)", "family": "contacts to zinc oxide and gallium oxide", "design": {"semiconductor": "ZnO", "face": "(10-10)", "contact": "CaGe2"}, "name": "CaGe₂ on ZnO(10-10)", "semiconductor": "ZnO", "semiconductor_face": "(10-10)", "contact": "CaGe2", "contact_structure": "CaSi₂ type", "contact_space_group": "R-3m", "spin": "none, so any magnetic order is left out", "terminating_element": null, "segregated_element": null, "method": "Periodic cells of alternating semiconductor and contact, each with two interfaces and its own orientation of the contact, which takes the strain. The learned potential PET-MAD chose each cell's endings and arrangement. Our DFT code then relaxed all but the semiconductor's middle in r²SCAN (PAW, 480 eV). A barrier joins r²SCAN's Fermi level to the bulk's HSE06 band edges through the electrostatic potential in that middle, with spin–orbit coupling in the valence edge. It and the interface energy are means of the cell's two interfaces. The interface energy is against the bulk semiconductor and the strained contact, whose strain energy is the learned potential's, at the chemical potentials given, which are in the middle of any range that is left free, and against the pure element for any added atoms. That with no reservoir has each cell at the potentials that favour it least, of those that the two crystals allow. A relaxation has settled once its forces are under 0.12 eV/Å and the next step promises under 0.03 eV, or once they are under 0.35 eV/Å and two steps have gained under 0.03 eV.", "check_against_measurements": {"summary": "This method failed its comparison with measurements on such contacts. Against published electron barriers of 28 contacts on ZnO and β-Ga₂O₃, it was 0.57 eV off (root mean square), and 0.28 eV too low on average. The difference between two contacts was 0.75 eV off, which is worse than the 0.25 eV of predicting none, as it makes barriers vary with the metal far more than measured ones do. Compounds and interface energies are unchecked. That comparison came before the search was made to favour stoichiometric faces, and a rerun of most of its cases was still worse than predicting none. The calculated gaps of ZnO and β-Ga₂O₃ are only 2.50 and 4.19 eV, against a measured 3.35 (as quoted in Allen's thesis, University of Canterbury, 2008) and 4.88 (as quoted by Mock et al., Physical Review B 96, 245205, 2017), so hole barriers are probably too low. So these values are this method's, and aren't known to be a real contact's.", "properties": {}}, "notes": ["every interface is clean and at 0 K; the search lets the outer 3 to 4 Å of each crystal mix, which for a reactive metal can take up most or all of the contact, as that may be only 11 Å thick", "the search is short and can miss the lowest arrangement, and the barriers have no image lowering or band bending", "the k-mesh is shifted to leave out the zone's centre, so states at a band's very edge aren't sampled; a negative barrier means that the Fermi level lies in the band, and its size is rough", "VASP supplied the band edges' small steps from the k-mesh to the true extrema, and the spin–orbit shift", "in choosing the cells, any more or less O than a stoichiometric face has was priced at whichever end of the semiconductor's range of chemical potentials favours it least"], "caution": "Some of these results are doubtful; see the notes after them.", "electron_barrier_eV": -0.14, "hole_barrier_eV": 2.64, "hse06_band_gap_eV": 2.5, "interface_energy_J_per_m2": -1.65, "interface_energy_with_no_reservoir_J_per_m2": -0.09, "values_are": "means over the cells", "cells_without_a_result": 0, "barrier_standard_error_eV": 0.27, "barrier_standard_error_is": "from the 0.27 eV by which such a contact's cells usually scatter", "chemical_potentials_against_the_elements_eV": {"Zn": -1.64, "O": -1.64, "Ca": -0.83, "Ge": -0.42}, "cells": [{"contact_face": "(0001)", "contact_strains_percent": [4.5, -6.5], "area_angstrom2": 67.7, "formula": "Ca21Ge30O66Zn61", "electron_barrier_eV": -0.14, "hole_barrier_eV": 2.64, "interface_energy_J_per_m2": -1.65, "rough_electron_barriers_at_the_semiconductors_upper_and_lower_faces_from_the_field_in_its_middle_eV": [-0.37, 0.08], "k_mesh": [4, 4, 1], "largest_force_eV_per_angstrom": 0.091, "relaxation_settled": true, "thickest_mixed_layer_angstrom": 0.9, "contact_atoms": 51, "contact_atoms_over_3.6_angstrom_from_the_semiconductors": 32, "structure_from_the_learned_potential": {"lattice_angstrom": [[-6.478, 0.0, 0.0], [-3.239, -10.451, 0.0], [-2.532, -4.429, 39.997]], "species": ["Ge", "Ge", "Ge", "Ge", "Ge", "Ge", "Ge", "Ge", "Ge", "Ge", "Ca", "Ca", "Ca", "Ca", "O", "O", "O", "Zn", "Zn", "Ca", "O", "O", "O", "Zn", "O", "Zn", "Zn", "O", "Zn", "Zn", "Zn", "Zn", "O", "O", "O", "O", "O", "O", "O", "Zn", "Zn", "Zn", "Zn", "Zn", "O", "Zn", "O", "Zn", "O", "Zn", "O", "Zn", "O", "Zn", "O", "Zn", "O", "Zn", "O", "Zn", "O", "Zn", "O", "Zn", "O", "Zn", "O", "Zn", "O", "Zn", "O", "Zn", "O", "Zn", "O", "Zn", "O", "Zn", "O", "Zn", "O", "Zn", "O", "Zn", "O", "Zn", "O", "Zn", "O", "Zn", "O", "Zn", "O", "Zn", "O", "Zn", "O", "Zn", "O", "Zn", "O", "Zn", "O", "Zn", "O", "Zn", "O", "Zn", "Zn", "Zn", "Zn", "O", "O", "O", "O", "O", "O", "Zn", "O", "Zn", "Zn", "Zn", "O", "Zn", "Zn", "Zn", "O", "O", "Zn", "O", "Zn", "Zn", "O", "O", "Zn", "Zn", "O", "O", "Ca", "Ca", "Ca", "O", "O", "O", "O", "Ca", "Ca", "Ca", "Ge", "Ge", "Ge", "Ge", "Ge", "Ge", "Ge", "Ge", "Ge", "Ge", "Ca", "Ca", "Ca", "Ca", "Ca", "Ge", "Ge", "Ge", "Ge", "Ge", "Ge", "Ge", "Ge", "Ge", "Ge", "Ca", "Ca", "Ca", "Ca", "Ca"], "cartesian_positions_angstrom": [[-5.485, -9.344, -14.774], [-8.594, -7.305, -14.705], [-5.505, -5.212, -14.672], [-5.523, -1.129, -14.671], [-2.176, -3.071, -14.628], [-4.339, -7.282, -13.845], [-7.711, -9.542, -13.724], [-4.388, -3.19, -13.655], [-1.27, -0.83, -13.614], [-7.73, -5.181, -13.548], [-6.603, -7.496, -12.094], [-6.756, -2.852, -11.968], [-4.737, -4.897, -10.725], [-4.738, -0.231, -10.707], [-5.213, -7.041, -10.469], [-5.009, -2.438, -10.393], [-8.049, -7.383, -10.395], [-8.028, -5.51, -10.102], [-1.628, -0.653, -9.965], [-3.492, -7.976, -9.519], [-3.251, -10.183, -9.45], [-6.323, -9.883, -9.422], [-6.552, -4.561, -9.402], [-3.058, -2.662, -9.437], [-3.085, -4.65, -9.352], [-6.496, -7.908, -9.25], [-6.604, -2.604, -9.166], [-3.257, -2.025, -7.542], [-6.466, -5.232, -7.487], [-3.234, -0.034, -7.483], [-6.456, -0.03, -7.458], [-3.23, -5.26, -7.438], [-6.485, -7.221, -7.455], [-3.254, -7.223, -7.433], [-6.485, -2.006, -7.364], [-4.852, -9.836, -6.572], [-8.078, -9.833, -6.572], [-4.856, -4.613, -6.562], [-1.605, -4.614, -6.545], [-8.121, -7.842, -6.513], [-1.67, -2.641, -6.5], [-4.828, -2.639, -6.512], [-4.859, -7.848, -6.492], [-1.617, -5.226, -4.653], [-8.096, -7.206, -4.668], [-4.86, -5.217, -4.657], [-4.861, -7.196, -4.66], [-8.095, -10.443, -4.662], [-4.853, -1.973, -4.677], [-4.858, -10.443, -4.664], [-1.627, -1.971, -4.672], [-3.239, -7.831, -3.74], [-3.239, -9.811, -3.74], [-6.478, -7.831, -3.74], [-6.478, -9.811, -3.74], [-6.478, -2.605, -3.74], [-6.478, -4.585, -3.74], [-3.239, -2.605, -3.74], [-3.239, -4.585, -3.74], [-6.478, -5.218, -1.87], [-6.478, -7.198, -1.87], [-3.239, -5.218, -1.87], [-3.239, -7.198, -1.87], [-6.478, -10.444, -1.87], [-3.239, -1.973, -1.87], [-3.239, -10.444, -1.87], [-6.478, -1.973, -1.87], [-8.097, -7.831, -0.935], [-8.097, -9.811, -0.935], [-4.858, -7.831, -0.935], [-4.858, -9.811, -0.935], [-4.858, -2.605, -0.935], [-4.858, -4.585, -0.935], [-1.619, -2.605, -0.935], [-1.619, -4.585, -0.935], [-4.858, -5.218, 0.935], [-4.858, -7.198, 0.935], [-1.619, -5.218, 0.935], [-8.097, -7.198, 0.935], [-4.858, -10.444, 0.935], [-1.619, -1.973, 0.935], [-8.097, -10.444, 0.935], [-4.858, -1.973, 0.935], [-6.478, -7.831, 1.87], [-6.478, -9.811, 1.87], [-3.239, -7.831, 1.87], [-3.239, -9.811, 1.87], [-3.239, -2.605, 1.87], [-3.239, -4.585, 1.87], [-6.478, -2.605, 1.87], [-6.478, -4.585, 1.87], [-3.239, -5.218, 3.74], [-3.239, -7.198, 3.74], [-6.478, -5.218, 3.74], [-6.478, -7.198, 3.74], [-3.239, -10.444, 3.74], [-6.478, -1.973, 3.74], [-6.478, -10.444, 3.74], [-3.239, -1.973, 3.74], [-4.86, -7.837, 4.648], [-4.86, -9.821, 4.707], [-8.096, -7.843, 4.646], [-8.094, -9.826, 4.709], [-1.62, -2.591, 4.674], [-1.618, -4.568, 4.634], [-4.857, -2.595, 4.672], [-4.861, -4.572, 4.636], [-4.886, -5.236, 6.458], [-8.084, -5.234, 6.455], [-1.615, -0.008, 6.549], [-4.837, -0.022, 6.555], [-8.085, -7.22, 6.535], [-4.887, -7.224, 6.541], [-4.839, -1.993, 6.581], [-1.622, -1.982, 6.586], [-3.246, -4.566, 7.328], [-6.486, -4.555, 7.381], [-3.244, -7.852, 7.41], [-3.221, -9.837, 7.502], [-6.49, -7.924, 7.451], [-6.468, -2.57, 7.521], [-3.233, -2.585, 7.569], [-6.475, -9.909, 7.604], [-3.263, -5.377, 9.057], [-6.504, -5.35, 9.137], [-3.001, -0.388, 9.334], [-3.273, -7.31, 9.32], [-6.522, -7.302, 9.324], [-3.215, -10.247, 9.377], [-6.434, -1.911, 9.456], [-1.86, -2.682, 9.979], [-4.593, -2.708, 9.99], [-1.672, -4.669, 10.079], [-4.87, -4.707, 10.085], [-4.932, -7.932, 10.283], [-8.094, -7.795, 10.351], [-4.924, -9.943, 10.424], [-8.596, -9.658, 10.961], [-6.415, -1.119, 11.814], [-3.353, -5.209, 11.882], [-6.58, -4.371, 11.893], [-1.556, -2.617, 11.946], [-4.861, -2.751, 11.971], [-4.729, -7.061, 12.045], [-8.136, -6.776, 12.094], [-3.141, -8.402, 12.708], [-3.229, -1.752, 13.056], [-6.452, -7.47, 13.34], [-5.402, -9.742, 14.959], [-5.499, -1.198, 15.037], [-5.46, -5.323, 15.066], [-2.223, -3.508, 15.192], [-8.696, -7.54, 15.397], [-4.538, -7.553, 16.077], [-1.214, -1.333, 16.089], [-7.604, -9.667, 16.121], [-4.473, -3.293, 16.119], [-7.62, -5.471, 16.242], [-6.697, -3.356, 18.091], [-3.443, -1.294, 18.076], [-3.454, -9.641, 17.989], [-6.699, -7.577, 18.131], [-3.492, -5.454, 18.024], [-5.7, -9.654, 20.167], [-2.48, -7.553, 20.162], [-5.705, -5.468, 20.185], [-2.475, -3.387, 20.169], [-5.704, -1.276, 20.156], [-6.726, -3.376, 21.267], [-3.471, -1.286, 21.258], [-3.487, -9.641, 21.255], [-6.726, -7.567, 21.274], [-3.484, -5.466, 21.276], [-5.742, -9.634, 23.428], [-8.986, -7.578, 23.336], [-5.76, -5.472, 23.395], [-2.477, -3.38, 23.39], [-5.711, -1.265, 23.294]]}, "structure_relaxed_in_r2scan": {"lattice_angstrom": [[-6.478, 0.0, 0.0], [-3.239, -10.451, 0.0], [-2.532, -4.451, 39.975]], "species": ["Ge", "Ge", "Ge", "Ge", "Ge", "Ge", "Ge", "Ge", "Ge", "Ge", "Ca", "Ca", "Ca", "Ca", "O", "O", "O", "Zn", "Zn", "Ca", "O", "O", "O", "Zn", "O", "Zn", "Zn", "O", "Zn", "Zn", "Zn", "Zn", "O", "O", "O", "O", "O", "O", "O", "Zn", "Zn", "Zn", "Zn", "Zn", "O", "Zn", "O", "Zn", "O", "Zn", "O", "Zn", "O", "Zn", "O", "Zn", "O", "Zn", "O", "Zn", "O", "Zn", "O", "Zn", "O", "Zn", "O", "Zn", "O", "Zn", "O", "Zn", "O", "Zn", "O", "Zn", "O", "Zn", "O", "Zn", "O", "Zn", "O", "Zn", "O", "Zn", "O", "Zn", "O", "Zn", "O", "Zn", "O", "Zn", "O", "Zn", "O", "Zn", "O", "Zn", "O", "Zn", "O", "Zn", "O", "Zn", "O", "Zn", "Zn", "Zn", "Zn", "O", "O", "O", "O", "O", "O", "Zn", "O", "Zn", "Zn", "Zn", "O", "Zn", "Zn", "Zn", "O", "O", "Zn", "O", "Zn", "Zn", "O", "O", "Zn", "Zn", "O", "O", "Ca", "Ca", "Ca", "O", "O", "O", "O", "Ca", "Ca", "Ca", "Ge", "Ge", "Ge", "Ge", "Ge", "Ge", "Ge", "Ge", "Ge", "Ge", "Ca", "Ca", "Ca", "Ca", "Ca", "Ge", "Ge", "Ge", "Ge", "Ge", "Ge", "Ge", "Ge", "Ge", "Ge", "Ca", "Ca", "Ca", "Ca", "Ca"], "cartesian_positions_angstrom": [[-5.471, -9.316, -14.761], [-8.591, -7.289, -14.723], [-5.493, -5.197, -14.656], [-5.525, -1.107, -14.661], [-2.155, -3.038, -14.615], [-4.31, -7.261, -13.786], [-7.709, -9.516, -13.725], [-4.36, -3.166, -13.649], [-1.268, -0.78, -13.555], [-7.738, -5.167, -13.541], [-6.587, -7.491, -12.094], [-6.72, -2.836, -12.006], [-4.736, -4.913, -10.752], [-4.746, -0.222, -10.743], [-5.21, -7.044, -10.429], [-5.009, -2.424, -10.361], [-8.03, -7.364, -10.377], [-8.017, -5.448, -10.26], [-1.64, -0.678, -9.982], [-3.468, -7.979, -9.548], [-3.263, -10.2, -9.438], [-6.344, -9.882, -9.411], [-6.549, -4.563, -9.386], [-3.093, -2.653, -9.442], [-3.069, -4.636, -9.372], [-6.503, -7.895, -9.246], [-6.554, -2.619, -9.143], [-3.263, -2.02, -7.526], [-6.475, -5.235, -7.514], [-3.237, -0.027, -7.508], [-6.46, -0.026, -7.475], [-3.224, -5.257, -7.489], [-6.491, -7.219, -7.429], [-3.262, -7.223, -7.433], [-6.488, -2.003, -7.34], [-4.856, -9.834, -6.564], [-8.082, -9.83, -6.569], [-4.854, -4.619, -6.572], [-1.611, -4.614, -6.544], [-8.13, -7.839, -6.52], [-1.678, -2.642, -6.51], [-4.828, -2.645, -6.513], [-4.861, -7.845, -6.498], [-1.618, -5.226, -4.667], [-8.097, -7.206, -4.661], [-4.859, -5.217, -4.677], [-4.861, -7.196, -4.653], [-8.095, -10.443, -4.676], [-4.854, -1.973, -4.668], [-4.858, -10.444, -4.676], [-1.627, -1.972, -4.666], [-3.239, -7.831, -3.74], [-3.239, -9.811, -3.74], [-6.478, -7.831, -3.74], [-6.478, -9.811, -3.74], [-6.478, -2.605, -3.74], [-6.478, -4.585, -3.74], [-3.239, -2.605, -3.74], [-3.239, -4.585, -3.74], [-6.478, -5.218, -1.87], [-6.478, -7.198, -1.87], [-3.239, -5.218, -1.87], [-3.239, -7.198, -1.87], [-6.478, -10.444, -1.87], [-3.239, -1.973, -1.87], [-3.239, -10.444, -1.87], [-6.478, -1.973, -1.87], [-8.097, -7.831, -0.935], [-8.097, -9.811, -0.935], [-4.858, -7.831, -0.935], [-4.858, -9.811, -0.935], [-4.858, -2.605, -0.935], [-4.858, -4.585, -0.935], [-1.619, -2.605, -0.935], [-1.619, -4.585, -0.935], [-4.858, -5.218, 0.935], [-4.858, -7.198, 0.935], [-1.619, -5.218, 0.935], [-8.097, -7.198, 0.935], [-4.858, -10.444, 0.935], [-1.619, -1.973, 0.935], [-8.097, -10.444, 0.935], [-4.858, -1.973, 0.935], [-6.478, -7.831, 1.87], [-6.478, -9.811, 1.87], [-3.239, -7.831, 1.87], [-3.239, -9.811, 1.87], [-3.239, -2.605, 1.87], [-3.239, -4.585, 1.87], [-6.478, -2.605, 1.87], [-6.478, -4.585, 1.87], [-3.239, -5.218, 3.74], [-3.239, -7.198, 3.74], [-6.478, -5.218, 3.74], [-6.478, -7.198, 3.74], [-3.239, -10.444, 3.74], [-6.478, -1.973, 3.74], [-6.478, -10.444, 3.74], [-3.239, -1.973, 3.74], [-4.86, -7.838, 4.655], [-4.861, -9.823, 4.705], [-8.095, -7.842, 4.652], [-8.094, -9.825, 4.7], [-1.622, -2.594, 4.683], [-1.618, -4.57, 4.642], [-4.855, -2.602, 4.676], [-4.86, -4.578, 4.644], [-4.889, -5.238, 6.478], [-8.086, -5.232, 6.474], [-1.622, -0.011, 6.553], [-4.847, -0.03, 6.546], [-8.085, -7.219, 6.534], [-4.892, -7.227, 6.543], [-4.835, -2.003, 6.58], [-1.635, -1.99, 6.595], [-3.249, -4.562, 7.35], [-6.487, -4.564, 7.403], [-3.243, -7.86, 7.414], [-3.225, -9.842, 7.487], [-6.494, -7.931, 7.469], [-6.468, -2.583, 7.527], [-3.24, -2.594, 7.576], [-6.492, -9.926, 7.594], [-3.262, -5.38, 9.096], [-6.511, -5.342, 9.188], [-3.016, -0.378, 9.33], [-3.273, -7.316, 9.303], [-6.531, -7.302, 9.323], [-3.209, -10.256, 9.371], [-6.426, -1.91, 9.421], [-1.848, -2.653, 9.997], [-4.607, -2.714, 10.006], [-1.682, -4.628, 10.088], [-4.865, -4.698, 10.099], [-4.936, -7.943, 10.286], [-8.103, -7.792, 10.368], [-4.924, -9.946, 10.351], [-8.578, -9.668, 10.91], [-6.383, -1.081, 11.872], [-3.396, -5.24, 11.964], [-6.62, -4.303, 11.981], [-1.553, -2.534, 11.91], [-4.85, -2.714, 11.946], [-4.718, -7.101, 12.029], [-8.148, -6.782, 12.079], [-3.13, -8.414, 12.773], [-3.216, -1.741, 13.121], [-6.453, -7.456, 13.361], [-5.399, -9.736, 14.991], [-5.525, -1.178, 15.026], [-5.426, -5.315, 15.042], [-2.205, -3.543, 15.139], [-8.687, -7.534, 15.414], [-4.526, -7.531, 16.1], [-1.221, -1.347, 16.09], [-7.607, -9.667, 16.131], [-4.455, -3.275, 16.106], [-7.588, -5.474, 16.232], [-6.701, -3.352, 18.083], [-3.445, -1.297, 18.077], [-3.464, -9.642, 17.983], [-6.71, -7.584, 18.133], [-3.484, -5.441, 18.016], [-5.694, -9.649, 20.176], [-2.48, -7.55, 20.173], [-5.7, -5.464, 20.185], [-2.471, -3.386, 20.179], [-5.7, -1.273, 20.165], [-6.716, -3.374, 21.239], [-3.46, -1.281, 21.241], [-3.477, -9.641, 21.237], [-6.717, -7.56, 21.253], [-3.48, -5.464, 21.256], [-5.721, -9.625, 23.41], [-8.966, -7.571, 23.326], [-5.741, -5.469, 23.383], [-2.46, -3.381, 23.365], [-5.68, -1.272, 23.286]]}}], "notes_on_the_results": {"notes": ["in cell 1 one or more of the contact's atoms have at least four O neighbours, as in their oxide, which the mixed layer's thickness can miss; the barrier is that of this reacted interface", "at electron barriers under 0.37 eV the Fermi level is inside r²SCAN's own conduction band, whose electrons may hold the barrier up", "a negative interface energy may mean that the two crystals gain by reacting, or may come from where a free chemical potential was put in its range. The barrier is that of the arrangements found, and another search could give a different one", "the search could add or remove atoms at the chemical potentials given, as if from a reservoir, and the interface energy includes what that gained; had the two crystals been their only source, with pure elements left over, the same cells would give −0.09 J/m², or less if those elements reacted in turn"]}, "run_times": ["structure search with the learned potential PET-MAD (178 atoms): 895 s on 16 vCPUs (AMD EPYC).", "r²SCAN relaxation in our DFT code (178 atoms): 182 s on 16 vCPUs (AMD EPYC).", "r²SCAN single point in our DFT code (178 atoms): 1,139 s on 16 vCPUs (AMD EPYC)."]}